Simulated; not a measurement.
{"property": "capture of carriers at a defect's level", "host": "α-Al₂O₃", "formula": "Al2O3", "space_group": "R-3c", "defect": "C on a site of Al next to Zn on a site of Al", "symbol": "C_Al–Zn_Al", "level": "(+1/0)", "method": "Every value is calculated by DFT, and not measured, in our plane-wave PAW DFT code. Each is under its method's name: the screened hybrid HSE06; DD-r²SCAN, which is r²SCAN with a share of 1/ε∞ = 0.322 of unscreened exact exchange; the middle-range hybrid HISS; or plain r²SCAN, whose gap is too narrow. The cell has 190 sites, on r²SCAN's lattice, with one mean-value k-point and smooth cutoffs centred on 510 eV (HSE06 and HISS) and 540 eV (DD-r²SCAN and r²SCAN). Each charge's start came from a search of many sites, shapes and spins in r²SCAN and HSE06, on an earlier build. HSE06 relaxed those starts. To find two states that a downhill path joins, one charge's structure is then given the other charge and relaxed. Each method relaxed both states at those spins, and followed each along the line through the minima, with closed shells kept unpolarised. Lower electronic states were searched for at both minima's structures, and not at the other points. The points take a looser SCF tolerance than the default, which moved a test's energy by under 0.2 meV. Where the carrier leaves its orbital on the defect, the difference of the two curves is extended as a straight line. Levels have Kumagai and Oba's correction (Phys. Rev. B 89, 195205), and count from that method's own band edges. The ions beyond the cell are added, as a second vibration that a point charge displaces, to the relaxation energies, Huang–Rhys factors, light, barriers and cross-sections. Cross-sections follow Alkauskas, Yan and Van de Walle (Phys. Rev. B 90, 075202), on each method's anharmonic curves. All take HSE06's electron–phonon coupling with the bands within 26 meV of the edge, uncorrected for the cell's charge, and a point charge's Sommerfeld factor at HSE06's harmonic mean mass. That analysis is by our own code. There is no spin–orbit coupling, dispersion term, vibrational entropy or narrowing of the gap by vibrations.", "lab_check": {"result": "This kind missed most of the marks that were set before it was compared with measurements. Only its levels passed. The figures are HSE06's, mostly for Si, Ge and GaN, and no gate oxide or silicon nitride was checked.", "levels": "Passed in HSE06 and DD-r²SCAN, and missed in the other two. 55 of 57 were found, and missed by 0.13 eV on average (10% of the gap), and by up to 0.67. DD-r²SCAN's missed by 0.13, HISS's by 0.18 and r²SCAN's by 0.28. Differences within a host missed by 0.14 eV, which is 90% of their mean size, though those over 0.2 eV had the right sign in 93% of pairs. The only three in oxides (Ga₂O₃ and ZnO) were all about 0.4 eV too shallow (34 to 71% of their depth). HSE06's gaps of GaN and AlN are 8% too narrow, and the other hybrids' 5 to 16% too wide. Oxides' gaps may be further off.", "relaxation_energies": "Missed. 20 were too large by 0.17 eV on average (53% of the measured mean), as an offset and not a factor, and the other hybrids' were larger still. In GaN about 0.07 eV of that comes from how the measured ones are defined. Changes within a host were good to 28%, and those over 0.1 eV had the right sign in 96% of pairs. Ten phonon energies were 37% too low, largely as they leave out the ions beyond the cell.", "light": "Missed. All 16 energies were too low, by 0.45 eV on average (17%; DD-r²SCAN's missed by 12% and HISS's by 11%) and by up to 1.3 in ZnO, though changes over 0.2 eV within a host all had the right sign. Ten widths in GaN were within 11% on average, but their order was unreliable.", "cross_sections": "Missed badly. 30 of 44 got a value. The 16 that release under three times their relaxation energy were off by a median factor of 10, and by up to 10⁵. The other 14 were off by a median factor of about 6,000, and by up to 10¹⁰ or more, nearly all too low, as were all 7 at attractive centres.", "barriers": "Missed. The cross-sections' own had a value for only 11, which missed by 0.02 eV on average, or as much as their size. Of the 16 classical barriers on the curves, 8 were under 0.1 eV, and the rest were 0.12 to 2.3 eV. So a high barrier or a small cross-section here doesn't show that the real capture is slow."}, "known_error": "A random sample, of 69 levels of 25 defects, was repeated in HSE06 in a cell about twice as large, at one k-point. In gaps over 2 eV the levels moved by 0.3% of the gap on average, the relaxation energies by 1.5% of their mean and the barriers by 5% of theirs. In narrower gaps those were 1.3%, 7% and 27%, the last mostly in a few cases. Cross-sections typically moved under twofold, but at worst by over 10⁵ (in Ge). By the later, fuller set of those repeats, about one in nine distances between the minima, and one in seven Huang–Rhys factors, moved by 10% or more. Searching 26 crossings in all coordinates changed their barriers by about 20% of their mean, and lowered 5 by over 0.1 eV. In a small cell, VASP's HSE06 repeated 172 sums of the two relaxation energies to 0.3% of their mean in the wider gaps, and to 0.5% in the narrower. In one more it ended in another electronic state, and was 55% higher. A barrier that rests on an extended curve is rough. Searching 61 defects again, with three times the random moves, found a lower state at 7 of their 183 stable charges (4%).", "definitions": "Q is the mass-weighted distance along the straight line from the higher charge's minimum (x = 0) to the lower's (x = 1). A charge's relaxation energy is its energy at the other's structure above its own minimum. Its phonon energy is from the cell's curvature along Q about that minimum, and its Huang–Rhys factor counts the phonons in its relaxation. A barrier on the curves is the least classical energy at which the two states meet, with the carrier at its band's edge. Tunnelling or a crossing off the line can make a real activation energy far lower, and a repulsive centre's field adds to it. Marcus's is (released − λ)²/4λ, for the mean relaxation energy λ, where the two are within twofold. A capture is inverted if it releases more than the final charge's relaxation energy. Light's energies are vertical ones, between the level and that band's edge. They're given where they lie in the gap and both charges keep the carrier on the defect, and don't show that it glows. A width is at half height, for a Gaussian. It takes one vibration along the line for all those in the cell, and so is narrower than they would give wherever soft and stiff ones both take part. A cross-section is for direct capture by many phonons alone, into one final structure, and is the coefficient over √(3kT/m), with the density-of-states mass. It leaves out capture through excited or hydrogen-like states, other vibrations, Auger capture and light, so a real one can be far larger. The carrier is taken to be in its band, though many oxides trap holes by themselves. A host's atom between the sites, with an empty site beside it, has sometimes just swung aside by about 1 Å, with its bonds whole. A small v is a vacancy.", "notes_with_values_in_HSE06_unless_they_name_another_method": ["Some of these results are doubtful; see the notes after them."], "band_gap_eV": {"HSE06": 8.11, "DD-r²SCAN": 10.15, "HISS": 9.45, "r²SCAN": 7.15}, "level_above_valence_band_eV": {"HSE06": 1.4, "DD-r²SCAN": 2.5, "HISS": 1.94, "r²SCAN": 0.83}, "distance_between_the_minima_u½Å": {"HSE06": 1.74, "DD-r²SCAN": 1.89, "HISS": 1.9, "r²SCAN": 1.27}, "longest_move_of_an_atom_Å": {"HSE06": 0.15, "DD-r²SCAN": 0.16, "HISS": 0.17, "r²SCAN": 0.11}, "part_of_each_relaxation_energy_from_ions_beyond_the_cell_eV": 0.39, "states": [{"charge": 1, "net_spin_μB": 1, "structure_in_HSE06": "One C lies 0.88 Å from a 6-fold site of Al, with 3 O at 1.27 to 1.30 Å. One Zn lies on a 6-fold site of Al, with 6 O at 1.92 to 2.39 Å. Those two atoms are 3.17 Å apart.", "relaxation_energy_eV": {"HSE06": 1.11, "DD-r²SCAN": 1.42, "HISS": 1.4, "r²SCAN": 0.79}, "phonon_energy_meV": {"HSE06": 47, "DD-r²SCAN": 49, "HISS": 49, "r²SCAN": 47}, "Huang_Rhys_factor": {"HSE06": 19.0, "DD-r²SCAN": 24.0, "HISS": 24.0, "r²SCAN": 12.0}}, {"charge": 0, "net_spin_μB": 0, "structure_in_HSE06": "One C lies 0.90 Å from a 6-fold site of Al, with 3 O at 1.27 to 1.30 Å. One Zn lies on a 6-fold site of Al, with 5 O at 1.85 to 2.25 Å. Those two atoms are 3.16 Å apart.", "relaxation_energy_eV": {"HSE06": 1.35, "DD-r²SCAN": 1.53, "HISS": 1.53, "r²SCAN": 0.95}, "phonon_energy_meV": {"HSE06": 52, "DD-r²SCAN": 53, "HISS": 53, "r²SCAN": 54}, "Huang_Rhys_factor": {"HSE06": 22.0, "DD-r²SCAN": 25.0, "HISS": 25.0, "r²SCAN": 14.0}}], "electron_capture": {"reaction": "C_Al–Zn_Al(+1) + e⁻ → C_Al–Zn_Al(0)", "centre": "attractive", "energy_released_eV": {"HSE06": 6.71, "DD-r²SCAN": 7.65, "HISS": 7.51, "r²SCAN": 6.32}, "barrier_on_the_curves_eV": {"HSE06": "over 2.5", "DD-r²SCAN": "over 2.5", "HISS": "over 2.5", "r²SCAN": "over 2.5"}, "Marcus's_barrier_eV": {"HSE06": "over 2.5", "DD-r²SCAN": "over 2.5", "HISS": "over 2.5", "r²SCAN": "over 2.5"}, "emitted_light_eV": {"HSE06": 5.36, "DD-r²SCAN": 6.12, "HISS": 5.98, "r²SCAN": 5.37}, "its_width_at_0_K_eV": {"HSE06": 0.72, "DD-r²SCAN": 0.75, "HISS": 0.75, "r²SCAN": 0.65}, "absorbed_light_that_frees_the_carrier_eV": {"HSE06": 7.82, "DD-r²SCAN": 9.07, "HISS": 8.91, "r²SCAN": 7.11}, "doubts_on_the_cross_section": "In HSE06 the capture releases over three times its relaxation energy, where one vibration gives far too little, and other routes usually take over. An attractive centre often captures much faster through its hydrogen-like states.", "direct_multiphonon_cross_section_at_300_K_cm²": {"HSE06": "under 1e-24", "DD-r²SCAN": "under 1e-24", "HISS": "under 1e-24", "r²SCAN": "under 1e-24"}, "in_HSE06": {"coupling_eV_per_u½Å": 0.02, "coupling_taken_at": "C_Al–Zn_Al(0)", "Sommerfeld_factor_at_300_K": 10.0}}, "hole_capture": {"reaction": "C_Al–Zn_Al(0) + h⁺ → C_Al–Zn_Al(+1)", "centre": "neutral", "energy_released_eV": {"HSE06": 1.4, "DD-r²SCAN": 2.5, "HISS": 1.94, "r²SCAN": 0.83}, "barrier_rests_on_an_extended_curve_in": "HSE06, DD-r²SCAN, HISS and r²SCAN", "barrier_on_the_curves_eV": {"HSE06": 0.03, "HISS": 0.06, "r²SCAN": 0.0}, "Marcus's_barrier_eV": {"HSE06": 0.01, "DD-r²SCAN": 0.18, "HISS": 0.04, "r²SCAN": 0.0}, "emitted_light_eV": {"HSE06": 0.29, "DD-r²SCAN": 1.08, "HISS": 0.54}, "its_width_at_0_K_eV": {"DD-r²SCAN": 0.69}, "absorbed_light_that_frees_the_carrier_eV": {"HSE06": 2.76, "DD-r²SCAN": 4.03, "HISS": 3.47, "r²SCAN": 1.78}, "direct_multiphonon_cross_section_at_300_K_cm²": {"HSE06": 4.3e-15, "DD-r²SCAN": 7.9e-17, "HISS": 2.1e-15, "r²SCAN": 4.1e-15}, "its_range_among_the_hybrids_in_decades": 1.7, "in_HSE06": {"coupling_eV_per_u½Å": 0.029, "coupling_taken_at": "C_Al–Zn_Al(+1)", "Sommerfeld_factor_at_300_K": 1.0, "coefficient_at_300_K_cm³_per_s": 3.4e-08, "cross_section_cm²": {"150 K": 5.8e-15, "450 K": 3.6e-15}, "its_activation_energy_near_300_K_eV": -0.01}}, "agreement_between_methods": {"the_level_lies": {"in the gap's lower half": "HSE06, DD-r²SCAN, HISS and r²SCAN"}, "the_lower_barrier_on_the_curves_is": {"the hole's": "HSE06, DD-r²SCAN, HISS and r²SCAN"}, "the_electron's_capture_is": {"inverted": "HSE06, DD-r²SCAN, HISS and r²SCAN"}, "the_hole's_capture_is": {"inverted": "HSE06, DD-r²SCAN, HISS and r²SCAN"}, "range_of_λ_among_the_hybrids_as_percent_of_its_mean": 17}, "atoms_in_HSE06": {"orbital_that_takes_the_carrier": "By Löwdin's projections at x = 0.5 and one k-point, which can make like atoms differ, it has 67% on O6 (mostly p), 8% on O10 (mostly p) and 5% on O9 (mostly p), and 2% on the half of the atoms that is furthest from the defect.", "bonds_and_near_distances_that_change_most_Å_from_+1_to_0": ["O7–Zn1 2.116 → 2.253", "Al2–O6 1.914 → 1.796", "Al1–O6 1.829 → 1.734", "O6–Zn1 1.938 → 1.845", "Al2–O11 1.858 → 1.946", "Al1–O12 1.863 → 1.946"], "columns": "atom | place at x = 0, in Å from the defect's middle | move to x = 1, in Å | moments at x = 0 and 1, in μB | Bader charges likewise", "nearest_atoms": ["C1 | -0.01 -1.40 0.75 | 0.02 -0.01 0.02 | 0.00 0.00 | 2.39 2.40", "Zn1 | 0.01 1.40 -0.75 | 0.04 -0.09 -0.11 | 0.03 0.00 | 1.41 1.38", "O1 | -0.65 -0.29 0.81 | 0.02 -0.01 0.03 | 0.00 0.00 | -1.39 -1.39", "O2 | -0.65 -2.52 0.76 | 0.01 0.00 0.00 | 0.00 0.00 | -1.42 -1.42", "O3 | 1.28 -1.39 0.72 | 0.02 -0.03 0.07 | 0.01 0.00 | -1.41 -1.42", "O4 | -1.77 1.46 -1.46 | -0.01 0.01 0.00 | 0.01 0.00 | -1.62 -1.64", "O5 | 1.02 2.87 -1.48 | 0.00 0.01 0.00 | 0.01 0.00 | -1.63 -1.65", "O6 | 0.82 -0.12 -1.64 | 0.02 -0.08 0.07 | 0.73 0.00 | -0.97 -1.58", "O7 | -0.77 2.59 0.81 | 0.01 0.00 -0.01 | 0.01 0.00 | -1.66 -1.68", "O8 | 1.48 1.38 0.80 | 0.01 0.01 0.01 | 0.00 0.00 | -1.67 -1.68", "O9 | 0.79 -2.71 -1.59 | 0.00 -0.07 0.02 | 0.04 0.00 | -1.68 -1.70", "Al1 | 2.49 -0.01 -2.37 | -0.10 0.00 0.05 | 0.01 0.00 | 2.59 2.58", "O10 | 1.65 1.25 -3.59 | 0.03 0.03 -0.06 | 0.08 0.00 | -1.67 -1.73", "Al2 | -0.03 -1.46 -2.72 | 0.05 0.05 0.11 | 0.01 0.00 | 2.59 2.59", "O11 | -0.73 -2.90 -3.66 | 0.01 0.01 0.02 | 0.00 0.00 | -1.73 -1.72", "O12 | 3.87 -0.03 -3.63 | -0.01 0.01 0.01 | 0.00 0.00 | -1.73 -1.73"]}, "curves_in_HSE06": {"columns": "x | Q in u½Å | the cell's energy in eV above its own minimum, of C_Al–Zn_Al(+1) | of C_Al–Zn_Al(0). Brackets mark a point that the curve leaves out, as one charge's electrons are changing their state there or before it, and a dash one that wasn't obtained.", "points": ["-1.74 | -3.02 | 2.605 | 6.881", "-1.28 | -2.23 | 1.404 | 4.825", "-0.85 | -1.47 | 0.605 | 3.190", "-0.42 | -0.73 | 0.147 | 1.908", "0.00 | 0.00 | 0.000 | 0.956", "0.25 | 0.43 | 0.050 | 0.542", "0.50 | 0.87 | 0.195 | 0.243", "0.75 | 1.30 | 0.424 | 0.061", "1.00 | 1.74 | 0.718 | 0.000", "1.38 | 2.40 | (1.246) | 0.144", "1.77 | 3.08 | (1.902) | 0.607", "2.17 | 3.77 | – | 1.406", "2.58 | 4.48 | – | 2.608"]}, "host_crystal": {"primitive_cell_Å": ["-4.7596 0.0000 0.0000", "2.3798 -4.1219 0.0000", "-2.3798 1.3740 4.3321"], "supercell_matrix": [[-2, -3, -1], [0, 2, -1], [3, 0, -1]], "nearest_image_Å": 12.7, "means_over_directions_in_r²SCAN": {"optical_permittivity": 3.1, "static_permittivity": 10.1, "mean_longitudinal_optical_phonon_meV": 108}, "masses_of_one_band_and_valley_in_HSE06": {"electron": {"density_of_states": 0.38, "harmonic_mean": 0.38}, "hole": {"density_of_states": 2.1, "harmonic_mean": 0.9}}}, "notes_on_the_results": {"notes_with_values_in_HSE06_unless_they_name_another_method": ["This C_Al–Zn_Al(0) lies 0.32 eV above the lowest that was found at that charge, and so is metastable. The level between the two charges' lowest states is at 1.08 eV from the valence band's edge."]}, "run_times": ["HSE06 relaxation and search for lower electronic states in our DFT code, 4 runs (190 atoms): 18 to 40 s each on one H100.", "HSE06 in our DFT code: both charges' relaxations, the points of both curves, and the searches for lower electronic states (190 atoms): 171 s on one H100.", "HSE06 relaxation of the perfect supercell, and band edges in the primitive cell, in our DFT code (190 atoms): 22 s on one H200.", "HSE06 electron–phonon couplings with the band edges in our DFT code (190 atoms): 115 s on one H100.", "DD-r²SCAN in our DFT code: both charges' relaxations, the points of both curves, and the searches for lower electronic states (190 atoms): 221 s on one H100.", "DD-r²SCAN relaxation of the perfect supercell, and band edges in the primitive cell, in our DFT code (190 atoms): 14 s on one H200.", "HISS in our DFT code: both charges' relaxations, the points of both curves, and the searches for lower electronic states (190 atoms): 214 s on one H100.", "HISS relaxation of the perfect supercell, and band edges in the primitive cell, in our DFT code (190 atoms): 28 s on one H200.", "r²SCAN in our DFT code: both charges' relaxations, the points of both curves, and the searches for lower electronic states (190 atoms): 667 s on 32 vCPUs (AMD EPYC 9755).", "r²SCAN relaxation of the perfect supercell, and band edges in the primitive cell, in our DFT code (190 atoms): 12 s on 32 vCPUs (AMD EPYC)."]}